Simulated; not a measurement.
{"formula": "CdS", "space_group": "P6_3mc", "property": "phonon spectrum", "method": {"name": "harmonic phonons by finite displacements in r²SCAN+rVV10", "program": "The DFT code for the forces and phonopy 4.13 for the dynamical matrices, with our own scripts for the force constants, their interpolation and the sums", "known_error": "In our tests of r²SCAN on insulators without moments, the highest optical frequency at Γ, without any longitudinal shift, was typically 1.3% from the measured one (91 crystals) and the entropy at 298 K 1.2% (62), with nine in ten within about 6 and 4%, but one soft polar mode was 30% too low. Those tests had phonopy's usual interpolation, and not this one, which hasn't been tested against measurement. It's least sure for the softest sound waves, which it can make too stiff or too soft, and so for the displacements, above all in layers, chains or molecules."}, "notes": ["The force constants are from frozen waves at 4 distinct wavevectors, on a superlattice that is at least 8 Å across.", "The LO–TO splitting is from Born charges and ε∞ found by perturbation theory with r²SCAN.", "On a superlattice under 10 Å across the displacements may be off by 5% or more, since it has few of the long waves on which they rest.", "The sums over the modes are given whether or not the crystal survives to each temperature, and leave out anharmonicity and thermal expansion.", "An instability between the calculated wavevectors could be missed, as could a weak one to a uniform strain.", "The Debye temperature is that of a Debye spectrum with the same mean frequency, and can lie far from the usual one, which rests on the sound waves.", "The remaining notes are on the crystal's structure and ground state.", "A crystal with this formula and space group has been made, but this one began from another, predicted structure, and needn't have the same arrangement of atoms.", "The gap in r²SCAN+rVV10 is typically 20 to 30% too narrow, by our tests."], "values": {"has_imaginary_modes": false, "highest_frequency_cm-1": 301, "optical_frequencies_at_gamma_cm-1": [24, 24, 25, 25, 36, 36, 37, 37, 39, 39, 70, 71, 119, 120, 136, 233, 235, 235, 239, 239, 241, 241, 248, 248, 250, 250, 253, 253, 298, 298, 299, 300, 301], "frequencies_at_zone_boundary_cm-1": {"A": [14, 14, 14, 14, 32, 32, 32, 32, 37, 37, 38, 38, 38, 38, 99, 99, 132, 132, 236, 236, 236, 236, 245, 245, 245, 245, 252, 252, 252, 252, 297, 297, 299, 299, 301, 301], "M": [38, 45, 45, 45, 50, 50, 51, 51, 53, 56, 65, 68, 130, 132, 136, 139, 143, 146, 254, 255, 260, 261, 264, 268, 271, 272, 274, 276, 278, 278, 291, 292, 294, 298, 300, 301], "L": [41, 41, 44, 44, 48, 48, 51, 51, 60, 60, 64, 64, 132, 132, 136, 136, 146, 146, 256, 256, 258, 258, 266, 266, 272, 272, 275, 275, 278, 278, 291, 291, 296, 296, 300, 300]}, "dispersion_cm-1": {"(ζ, 0, 0)": {"ζ = 0": [0, 0, 0, 24, 24, 25, 25, 36, 36, 37, 37, 39, 39, 70, 71, 119, 120, 136, 233, 235, 239, 239, 241, 241, 248, 248, 250, 250, 253, 253, 297, 298, 299, 299, 300, 301], "ζ = 1/4*": [29, 34, 37, 37, 38, 46, 46, 47, 49, 67, 68, 79, 90, 106, 108, 124, 125, 134, 245, 246, 250, 251, 254, 254, 259, 261, 265, 266, 267, 271, 292, 293, 293, 296, 296, 298], "ζ = 1/2": [38, 45, 45, 45, 50, 50, 51, 51, 53, 56, 65, 68, 130, 132, 136, 139, 143, 146, 254, 255, 260, 261, 264, 268, 271, 272, 274, 276, 278, 278, 291, 292, 294, 298, 300, 301]}, "(ζ, ζ, 0)": {"ζ = 0": [0, 0, 0, 24, 24, 25, 25, 36, 36, 37, 37, 39, 39, 70, 71, 119, 120, 136, 233, 235, 239, 239, 241, 241, 248, 248, 250, 250, 253, 253, 297, 298, 299, 299, 300, 301], "ζ = 1/3*": [41, 41, 45, 49, 54, 54, 84, 84, 86, 88, 89, 89, 127, 127, 130, 130, 131, 131, 267, 267, 269, 269, 270, 270, 274, 274, 274, 276, 281, 281, 284, 284, 290, 291, 293, 293], "ζ = 1/2": [38, 45, 45, 45, 50, 50, 51, 51, 53, 56, 65, 68, 130, 132, 136, 139, 143, 146, 254, 255, 260, 261, 264, 268, 271, 272, 274, 276, 278, 278, 291, 292, 294, 298, 300, 301]}, "(0, 0, ζ)": {"ζ = 0": [0, 0, 0, 24, 24, 25, 25, 36, 36, 37, 37, 39, 39, 70, 71, 119, 120, 136, 235, 235, 239, 239, 241, 241, 248, 248, 250, 250, 253, 253, 297, 298, 298, 299, 300, 301], "ζ = 1/4*": [7, 7, 19, 19, 19, 29, 29, 35, 35, 38, 38, 39, 39, 54, 86, 110, 127, 135, 236, 236, 238, 238, 242, 242, 247, 247, 251, 251, 253, 253, 297, 298, 298, 299, 300, 301], "ζ = 1/2": [14, 14, 14, 14, 32, 32, 32, 32, 37, 37, 38, 38, 38, 38, 99, 99, 132, 132, 236, 236, 236, 236, 245, 245, 245, 245, 252, 252, 252, 252, 297, 297, 299, 299, 301, 301]}}, "density_of_states": {"bin_width_cm-1": 20, "percent_of_modes": [0, 6, 17, 9, 2, 3, 11, 1, 0, 0, 0, 1, 12, 21, 17, 0]}, "mean_frequency_cm-1": 175, "mean_frequency_by_element_cm-1": {"Cd": 100, "S": 249}, "debye_temperature_of_the_mean_frequency_K": 335, "widest_gap_cm-1": 87, "branch_groups": [{"branches": 18, "range_cm-1": [0, 146], "kinetic_energy_percent": {"Cd": 88, "S": 12}}, {"branches": 18, "range_cm-1": [233, 301], "kinetic_energy_percent": {"S": 88, "Cd": 12}}], "zero_point_energy_meV_per_atom": 32.5, "vibrational_free_energy_meV_per_atom": {"50 K": 31, "100 K": 26, "200 K": 3, "298 K": -29, "600 K": -172, "1000 K": -421}, "vibrational_entropy_J_per_K_mol_atoms": {"50 K": 6.6, "100 K": 14.7, "200 K": 27.5, "298 K": 36.4, "600 K": 53.1, "1000 K": 65.7}, "isochoric_heat_capacity_J_per_K_mol_atoms": {"50 K": 8.8, "100 K": 15.1, "200 K": 21.2, "298 K": 23.1, "600 K": 24.5, "1000 K": 24.8}, "isochoric_specific_heat_at_298_K_J_per_g_K": 0.32, "mean_on_site_force_constant_N_per_m": {"Cd": 99, "S": 127}, "rms_displacement_along_one_axis_at_298_K_Å": {"Cd": 0.14, "S": 0.126}, "rms_displacement_along_one_axis_at_0_K_Å": {"Cd": 0.047, "S": 0.054}, "rms_displacement_by_axis_at_298_K_Å": {"Cd": {"c": 0.144, "perpendicular to c": 0.137}, "S": {"c": 0.128, "perpendicular to c": 0.124}}}, "measured": ["Measured on CdS (wurtzite, P63mc): Debye temperature 219 K (0 K).", "Measured on CdS (hexagonal, P63mc): Debye temperature 215 K.", "Measured on CdS (wurtzite, P63mc): heat capacity 24.3 J/(K·mol of atoms) (single crystal, 298 K).", "Measured on CdS (wurtzite, P63mc): heat capacity 48.6 J/(mol K) (single crystal, 298 K).", "Measured on CdS (greenockite, P63mc): heat capacity 47.29 J/(mol K) (298 K).", "Measured on CdS (F-43m): highest zone-centre phonon 246 cm⁻¹ (film, 4.1 nm, 100 K, in situ resonant Raman).", "Measured on CdS (wurtzite, P63mc): standard entropy 71 J/(mol K), or 35.5 J/(K·mol of atoms) (298 K).", "Measured on CdS (greenockite, P63mc): standard entropy 72.2 J/(mol K), or 36.1 J/(K·mol of atoms) (298.15 K).", "Measured on CdS (wurtzite, P63mc): standard entropy 71 J/(mol K) (298 K)."], "structure": {"cell": {"a": 4.139, "c": 20.245}, "sites": [["Cd", "2a", 0, 0, 0], ["Cd", "2b", "1/3", "2/3", 0.1665], ["Cd", "2b", "1/3", "2/3", 0.8332], ["S", "2a", 0, 0, 0.1252], ["S", "2b", "1/3", "2/3", 0.2917], ["S", "2b", "1/3", "2/3", 0.9584]], "relaxed_in": "r²SCAN+rVV10", "starting_structure": "a calculated one from the Alexandria database"}, "ground_state": {"method": "r²SCAN+rVV10", "program": "dft", "energy_above_hull_meV_per_atom": 0, "magnetic_order": "none"}, "notes_on_the_results": {"notes": ["For the interpolation, each force constant, apart from the dipoles' part, which is summed by Ewald's method, is shared among its pair's periodic images, with weights that fall as the seventh power of their distance, and the shares are then adjusted to meet Born and Huang's conditions of rotational invariance and zero stress. That leaves the modes at the superlattice's own wavevectors as they were calculated.", "The optical frequencies at Γ are without the shift of the longitudinal modes, which takes none above the highest.", "The zone's boundary is listed only where a wave doubles the cell. The softest mode there has 78% of its kinetic energy on Cd and 22% on S, and moves the atoms mostly perpendicular to c.", "The dispersion's lines are in the reciprocal axes of the conventional cell, and run from Γ up to the wave that doubles the primitive cell. A point with * is interpolated, which is least sure for the lowest branches, and can make a real mode imaginary, or an imaginary one real. At ζ = 0 the longitudinal modes have their shift for that direction. On a superlattice under 10 Å across, a low mode with * can be off by half or more, as one was in our test of HfVGe."]}, "run_times": {"this_property": ["r²SCAN+rVV10 single point (12 atoms, 128 k-points): 26 s on 4 vCPUs (AMD EPYC).", "r²SCAN+rVV10 single point, 42 runs: from 14 s (12 atoms, 128 k-points) to 35 s (24 atoms, 64 k-points) on 16 vCPUs (AMD EPYC), summing to 18 min.", "r²SCAN DFPT permittivity and Born charges with their ground state (12 atoms, 98 k-points, 200-point k-mesh for the density and further k-points of its own for the field's response): 51 s on 16 vCPUs (AMD EPYC).", "phonopy, phonon spectrum and thermal properties from given force constants (12 atoms): 4 s on 4 vCPUs (Intel Xeon).", "phonopy, phonon spectrum and thermal properties from given force constants (12 atoms): 13 s on 1 vCPU (Intel Xeon).", "phonopy, phonon density of states from given force constants (12 atoms): 4 s on 1 vCPU (Intel Xeon).", "phonopy, phonon dispersion from given force constants (12 atoms): 1 s on 1 vCPU (Intel Xeon).", "Together these used 5.0 vCPU-hours."]}}